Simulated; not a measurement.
{"formula": "Tl2SrCr2O8", "space_group": "R-3m", "property": "phonon spectrum", "method": {"name": "harmonic phonons by finite displacements in r²SCAN", "program": "Our DFT code for the forces and phonopy 4.13 for the interpolation, with our own scripts for the force constants and sums", "known_error": "In our tests of r²SCAN, 11 of 136 crystals with a measured structure had an imaginary mode, and in 7 crystals whose lowest mode was at 20i to 73i cm⁻¹, VASP's lay within 9 cm⁻¹ of it."}, "notes": ["The force constants are from frozen waves at 4 distinct wavevectors, on a superlattice that is at least 11 Å across.", "The LO–TO splitting is from Born charges and ε∞ found by perturbation theory in our DFT code with r²SCAN.", "The optical frequencies at Γ are without the shift of the longitudinal modes.", "The zone's boundary is listed only where a wave doubles the cell.", "The dispersion's lines are in the reciprocal axes of the conventional cell, and run from Γ up to the wave that doubles the primitive cell. A point with * is interpolated, which is least sure for the lowest branches, and can make a real mode imaginary. At ζ = 0 the longitudinal modes have their shift for that direction.", "A negative frequency is an imaginary one.", "Wavevectors q are in the reciprocal axes of the conventional cell.", "The vibrations are calculated without spin–orbit coupling, which can shift them with such heavy atoms.", "The remaining notes are on the crystal's structure and ground state.", "In a chromate or an alkali metal's vanadate, the gap in r²SCAN can be too wide, as four were by 15 to 23% in our tests."], "caution": "Some of these results are doubtful; see the notes after them.", "values": {"has_imaginary_modes": true, "most_imaginary_frequency_cm-1": -64, "most_imaginary_at": "q = (0, 0, 3/2)", "highest_frequency_cm-1": 996, "optical_frequencies_at_gamma_cm-1": [-59, -59, 45, 45, 49, 49, 56, 81, 97, 97, 105, 107, 123, 123, 132, 157, 162, 162, 356, 356, 361, 361, 382, 382, 402, 402, 415, 428, 889, 889, 890, 890, 895, 903, 933, 940], "highest_longitudinal_frequency_at_gamma_cm-1": 996, "frequencies_at_zone_boundary_cm-1": {"q = (0, 0, 3/2)": [-64, -64, 27, 27, 36, 36, 43, 52, 52, 77, 91, 91, 94, 105, 107, 128, 128, 147, 157, 157, 185, 356, 356, 361, 361, 381, 381, 405, 405, 421, 426, 884, 884, 896, 896, 901, 905, 937, 996], "q = (0, 1/2, 1)": [-64, 22, 23, 30, 37, 50, 52, 63, 65, 69, 83, 89, 115, 118, 118, 139, 149, 158, 159, 174, 178, 348, 350, 359, 367, 376, 389, 399, 400, 404, 420, 887, 890, 891, 893, 914, 932, 941, 954], "q = (1/2, 0, 1/2)": [-63, 21, 26, 33, 34, 49, 51, 58, 60, 75, 82, 92, 101, 115, 117, 143, 147, 156, 164, 172, 180, 347, 352, 353, 370, 375, 394, 398, 400, 414, 414, 887, 889, 892, 893, 914, 925, 935, 959]}, "dispersion_cm-1": {"(ζ, 0, 0)": {"ζ = 0": [-59, -42, 0, 0, 0, 45, 49, 49, 56, 79, 81, 97, 97, 105, 107, 123, 123, 132, 157, 162, 197, 356, 356, 361, 361, 382, 383, 402, 402, 415, 428, 889, 889, 890, 895, 903, 933, 940, 952], "ζ = 3/4*": [-64, -33, 25, 27, 35, 45, 49, 55, 56, 65, 83, 89, 104, 114, 125, 138, 141, 146, 159, 163, 180, 353, 355, 356, 365, 379, 386, 401, 402, 415, 419, 887, 887, 892, 901, 907, 917, 933, 974], "ζ = 3/2": [-64, 22, 23, 30, 37, 50, 52, 63, 65, 69, 83, 89, 115, 118, 118, 139, 149, 158, 159, 174, 178, 348, 350, 359, 367, 376, 389, 399, 400, 404, 420, 887, 890, 891, 893, 914, 932, 941, 954]}, "(ζ, ζ, 0)": {"ζ = 0": [-59, -42, 0, 0, 0, 45, 49, 49, 56, 79, 81, 97, 97, 105, 107, 123, 123, 132, 157, 162, 197, 356, 356, 361, 361, 382, 383, 402, 402, 415, 428, 889, 889, 890, 895, 903, 933, 940, 952], "ζ = 1/3*": [-47, -46, 24, 35, 35, 54, 54, 63, 72, 77, 89, 97, 99, 122, 123, 139, 142, 154, 170, 170, 174, 351, 354, 356, 366, 376, 392, 392, 405, 406, 416, 883, 884, 898, 899, 919, 932, 938, 946], "ζ = 1/2": [-64, 22, 23, 30, 37, 50, 52, 63, 65, 69, 83, 89, 115, 118, 118, 139, 149, 158, 159, 174, 178, 348, 350, 359, 367, 376, 389, 399, 400, 404, 420, 887, 890, 891, 893, 914, 932, 941, 954]}, "(0, 0, ζ)": {"ζ = 0": [-59, -59, 0, 0, 0, 45, 45, 49, 49, 56, 97, 97, 105, 107, 114, 123, 123, 132, 162, 162, 187, 356, 356, 361, 361, 382, 382, 402, 402, 417, 428, 889, 889, 890, 890, 902, 903, 933, 996], "ζ = 3/4*": [-62, -62, 16, 16, 33, 42, 42, 51, 51, 61, 94, 94, 105, 107, 107, 125, 125, 140, 160, 160, 186, 356, 356, 361, 361, 381, 381, 403, 403, 419, 428, 886, 886, 894, 894, 901, 904, 935, 996], "ζ = 3/2": [-64, -64, 27, 27, 36, 36, 43, 52, 52, 77, 91, 91, 94, 105, 107, 128, 128, 147, 157, 157, 185, 356, 356, 361, 361, 381, 381, 405, 405, 421, 426, 884, 884, 896, 896, 901, 905, 937, 996]}}, "density_of_states": {"bin_width_cm-1": 50, "percent_of_modes": [12, 15, 13, 9, 0, 0, 1, 17, 8, 0, 0, 0, 0, 0, 0, 0, 0, 10, 8, 2], "percent_imaginary": 4.5}, "mean_frequency_cm-1": null, "zero_point_energy_meV_per_atom": null, "vibrational_entropy_J_per_K_mol_atoms": null, "isochoric_heat_capacity_J_per_K_mol_atoms": null}, "structure": {"cell": {"a": 5.695, "c": 21.913}, "sites": [["Tl", "6c", 0, 0, 0.2009], ["Sr", "3a", 0, 0, 0], ["Cr", "6c", 0, 0, 0.3966], ["O", "6c", 0, 0, 0.3222], ["O", "18h", 0.1576, 0.8424, 0.5787]], "relaxed_in": "r²SCAN", "starting_structure": "a calculated one from the Materials Cloud three-dimensional crystals database, as copied in the data set Massive Atomic Diversity"}, "ground_state": {"method": "r²SCAN", "program": "our DFT code", "energy_above_hull_meV_per_atom": 2, "magnetic_order": "none"}, "notes_on_the_results": {"notes": ["There are imaginary modes at 4 of the 4 wavevectors that were calculated. The lowest calculated mode is 64i cm⁻¹ at q = (0, 0, 3/2). It has 56% of its kinetic energy on O and 42% on Sr, and moves the atoms mostly perpendicular to c. O moves furthest. So the crystal would distort at 0 K, unless zero-point motion prevents it. Heat can make such a structure stable, which harmonic phonons can't show.", "The sums over the modes don't count as values, since they need every mode to be real. With every imaginary mode, which is 4.5% of all, taken as a real one of the same size, the sums over the zone give a mean frequency of 334 cm⁻¹, a zero-point energy of 62.2 meV per atom, and at 298 K an entropy of 30.8 and a heat capacity of 19.3 J/(K·mol of atoms). The lowest gap in the spectrum runs from 197 to 347 cm⁻¹."]}, "run_times": {"this_property": ["Our DFT code, r²SCAN single point (13 atoms, 128 k-points): 8 s on 4 vCPUs (AMD EPYC).", "Our DFT code, r²SCAN single point, 44 runs: from 9 s to 34 s (both of those: 13 atoms, 128 k-points) on 16 vCPUs, summing to 14 min.", "Our DFT code, r²SCAN DFPT permittivity and Born charges with their ground state (13 atoms, 108 k-points, further k-points of its own for the field's response): 14 s on 16 vCPUs (AMD EPYC).", "phonopy, phonon spectrum and thermal properties from given force constants (13 atoms): 4 s on 4 vCPUs (AMD EPYC).", "phonopy, phonon density of states from given force constants (13 atoms): 3 s on 4 vCPUs (AMD EPYC).", "phonopy, phonon dispersion from given force constants (13 atoms): 1 s on 4 vCPUs (AMD EPYC).", "Together these used 3.9 vCPU-hours."]}}